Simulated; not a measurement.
{"formula": "Sc2FeRu3", "space_group": "R-3m", "property": "optical response and colour of a metal", "method": {"name": "r²SCAN", "program": "dft", "known_error": "In our tests on 21 metals, its reflectance near 633 nm missed the measured one by 4 percentage points in the median, but by 19 to 28 in copper, TiN and AuAl₂, and in an earlier test by 38 in VN."}, "notes": ["The spectrum is that of independent particles, without local fields or spin–orbit coupling. The free electrons' damping isn't calculated, but taken as 0.1 eV. The transitions between bands are smeared by 0.1 eV, and their lifetimes, which would smooth peaks and dips, are left out.", "A reflectance is a flat surface's at normal incidence, and the colour is that of its mirror reflection in daylight. They and ε are means over polarisations. The film is free-standing and has that mean ε, and the sunlight is AM1.5G. The sphere is far smaller than the wavelength, and a value for a range is a mean over photon energy.", "These are the figures of the magnetic order that is given, and can change much with that order. The plasma energy and colour can be far off if the moments are false.", "The lowest plasmon is taken as the first energy at which ε₁ rises through zero with an ε₂ under 2, or under 5 if that zero is sharp. The strongest peak of energy loss can lie far higher. Over 8 eV ε₁ often grazes zero, so the plasmon can be many eV wide, and another zero could have counted. Its energy hasn't been tested against measurement.", "The remaining notes are on the crystal's structure and ground state.", "r²SCAN puts the magnetic metals Cr, Fe and Co too low in energy beside many of their compounds, so one that has been made can seem unstable, most of all where that element is among its competing phases.", "r²SCAN can give a metal moments that are too large, or that the real one lacks, and can choose the wrong order."], "values": {"unscreened_plasma_energy_of_free_electrons_eV": 3.88, "least_unscreened_plasma_energy_over_polarisations_eV": 3.46, "polarisation_of_plasmon_and_onset": "across c", "lowest_plasmon_eV": 9.79, "interband_onset_eV": null, "reflectance_percent": {"450 nm": 62, "550 nm": 67, "633 nm": 69, "650 nm": 69}, "permittivity_at_633_nm": {"ε1": -12, "ε2": 36}, "interband_ε2": {"0.5 eV": 77, "0.75 eV": 63, "1 eV": 61, "1.25 eV": 56, "1.5 eV": 50, "2 eV": 34, "3 eV": 16, "5 eV": 9.1}, "plasmonic_quality_−ε1/ε2_at_633_nm": 0.34, "colour_CIELAB": {"L*": 86, "a*": -1, "b*": 4, "C*": 4}, "sunlight_absorbed_by_an_opaque_piece_percent": 33, "daylight_through_a_10_nm_film_percent": 13, "width_of_hyperbolic_range_eV": 0.0, "absorption_of_a_small_sphere_in_water_um2_per_um3": {"400 to 700 nm": 11, "700 to 1350 nm": 2.7}, "mean_interband_ε2_from_800_to_2500_nm": 60}, "structure": {"cell": {"a": 5.208, "c": 12.104}, "sites": [["Sc", "6c", 0, 0, 0.3749], ["Fe", "3a", 0, 0, 0], ["Ru", "9d", 0.5, 0, 0.5]], "relaxed_in": "r²SCAN", "starting_structure": "a calculated one from the Alexandria database"}, "ground_state": {"method": "r²SCAN", "program": "dft", "energy_above_hull_meV_per_atom": 24, "magnetic_order": "ferromagnetic"}, "notes_on_the_results": {"notes": ["The free electrons' plasma energy is 3.88 eV (4.1 across c and 3.5 along c). The plasmon is given for light polarised across c, where the crystal conducts best. That polarisation's ε₁ first rises through zero at 0.57 eV, but with an ε₂ of 81 that is too damped to count as a plasmon. The lowest zero that is sharp, or has little loss, is the plasmon at 9.79 eV.", "For light polarised across c, the ε₂ of the transitions between bands is already over 1 at 0.3 eV, the lowest energy that is looked at, so no onset is given. A clear window, in which it stays under 1 just above the plasmon, is looked for only where the plasmon lies under 5 eV.", "At 633 nm, depending on the polarisation, it reflects 71% across c and 65% along c, a contrast of 6 points.", "The absorption of a small sphere of it in water has no strong, clear peak between 0.5 and 5 eV, but rises to 58 μm² per μm³ by 5 eV. The sphere's plasmon needs ε₁ near −3.5 and a small ε₂.", "From 1.32 eV to 1.48 eV, ε₁ is negative for one polarisation and positive for another. But to count as hyperbolic it has to be larger in size than ε₂ in both, and no such range is 0.05 eV wide. Within that stretch it comes nearest at 1.42 eV, where ε is −2.6 + 55i across c and 2.6 + 50i along c."]}, "run_times": {"this_property": ["r²SCAN single point with independent-particle optics (6 atoms, 1,024 k-points, 105 bands, k·p interpolation between the k-points, spin-polarised): 2.5 min on 4 vCPUs (AMD EPYC)."]}}